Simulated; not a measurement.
{"formula": "Mn3Co4Si", "space_group": "I4/mmm", "property": "relaxed structure and formation energy", "method": {"name": "r²SCAN", "program": "dft", "known_error": "On magnetic metals in our tests, it missed measured formation enthalpies by 0.08 eV per atom and volumes by 2% on average. Its competing phases and elements may have used one too. Put on one zero, their energies agreed within 0.13 meV per atom in nine of ten, but about one magnetic run in fifty ended in another state."}, "notes": ["A learned potential took the relaxation's first steps, and DFT finished it. No distortion of lower symmetry was looked for, except any that an order of spins or orbitals brings, so the crystal may be unstable against one.", "The hull is built from a list of measured and predicted phases of these elements, in the same method. Most of those were relaxed by a learned potential and then loosely by DFT, which in a few left the potential's cell as it was.", "In our tests the cohesive energies of 22 transition metals missed by 0.4 eV per atom on average, and a compound carries its elements' errors in proportion.", "The states at the Fermi level are averaged over about 0.1 eV.", "A label such as Mn1 counts that element's sites, in the structure's order.", "The formation energy is relative to antiferromagnetic δ-Mn (lower in r²SCAN than its usual form), ferromagnetic fcc Co (lower in r²SCAN than its usual form) and diamond Si.", "Our list of phases has no other structure of this formula, so none was compared.", "r²SCAN puts the magnetic metals Cr, Fe and Co too low in energy beside many of their compounds, so one that has been made can seem unstable, most of all where that element is among its competing phases. In our tests, the formation energies of CoSb, Co₂P, Zr₂Co, HfCo₂, FeGe, FeSi and Cr₃Si lay about 0.1 to 0.2 eV per atom above measured ones, but those of Pt's alloys with Cr or Fe (CrPt₃, FePt, FePt₃ and Fe₃Pt) lay about as far below.", "r²SCAN can give a metal moments that are too large, or that the real one lacks, and can choose the wrong order.", "r²SCAN's large moments on Mn made several metals' volumes over 5% too large in our tests."], "structure": {"cell": {"a": 3.98, "c": 11.289}, "sites": [["Mn", "2a", 0, 0, 0], ["Mn", "4e", 0, 0, 0.2517], ["Co", "8g", 0, 0.5, 0.1223], ["Si", "2b", 0, 0, 0.5]], "relaxed_in": "r²SCAN", "before_relaxation": {"source": "a calculated one from the Alexandria database", "space_group": "I4/mmm", "cell": {"a": 4.005, "c": 11.364}, "sites": [["Mn", "2a", 0, 0, 0], ["Mn", "4e", 0, 0, 0.2517], ["Co", "8g", 0, 0.5, 0.1229], ["Si", "2b", 0, 0, 0.5]]}}, "values": {"formation_energy_eV_per_atom": -0.3, "energy_above_hull_meV_per_atom": 40, "cohesive_energy_eV_per_atom": 4.46, "band_gap_eV": 0.0, "states_at_fermi_level_per_eV_per_atom": 0.54, "unenhanced_sommerfeld_coefficient_mJ_per_K2_per_mol_of_atoms": 1.28, "density_g_per_cm3": 7.96, "volume_Å3_per_atom": 11.18, "magnetic_order": "ferromagnetic", "kind_of_order_is_decided_in_this_method": true, "net_moment_μB_per_formula_unit": 13.0, "dimensions_of_bonding": 3, "is_polar": false, "nearest_neighbours_Å": {"Co–Si": 2.42, "Mn–Co": 2.42}, "neighbours": {"Mn1": "8 Co at 2.42 Å, 4 Si at 2.81 Å and 2 Mn at 2.84 Å", "Mn2": "8 Co (4 at 2.45 and 4 at 2.47 Å), 1 Si at 2.80 Å and 5 Mn (4 at 2.81 and 1 at 2.84 Å)", "Co": "6 Mn (2 at 2.42, 2 at 2.45 and 2 at 2.47 Å), 2 Si at 2.42 Å and 6 Co (1 at 2.76, 4 at 2.81 and 1 at 2.88 Å)", "Si": "8 Co at 2.42 Å and 6 Mn (2 at 2.80 and 4 at 2.81 Å)"}, "shortest_distances_of_other_pairs_Å": {"Si–Si": 3.98}, "lowest_mixture_of_other_formulas": [{"formula": "Co2MnSi", "space_group": "Fm-3m", "share_of_atoms": 0.5, "formation_energy_eV_per_atom": -0.49, "structure_is_from": "the Materials Project"}, {"formula": "MnCo2", "space_group": "Cmmm", "share_of_atoms": 0.25, "formation_energy_eV_per_atom": -0.151, "structure_is_from": "our own calculations"}, {"formula": "Mn2Co", "space_group": "I4/mmm", "share_of_atoms": 0.25, "formation_energy_eV_per_atom": -0.227, "structure_is_from": "our own calculations"}], "energy_above_that_mixture_meV_per_atom": 40}, "notes_on_the_results": {"notes": ["The relaxed crystal is itself among the listed phases, one from Alexandria."]}, "run_times": {"relaxation_and_ground_state": ["The learned potential PET-OMat, first guess at the structure, which DFT may not use (8 atoms): 10 s on 4 vCPUs (Intel Xeon).", "r²SCAN single point, 19 runs (spin-polarised): from 7 s (8 atoms, 392 k-points, light settings) to 42 s (16 atoms, 200 k-points, light settings) on 4 vCPUs, summing to 5.5 min.", "r²SCAN single point, 2 runs (16 atoms, 200 k-points, spin-polarised, light settings): 6 to 10 s each on 16 vCPUs (AMD EPYC).", "r²SCAN relaxation, 5 runs (spin-polarised): from 20 s (16 atoms, 196 k-points, 4 steps) to 87 s (16 atoms, 200 k-points, 9 steps) on 4 vCPUs, summing to 3.2 min.", "r²SCAN relaxation, 2 runs (spin-polarised): 12 s (16 atoms, 216 k-points, 2 steps) and 16 s (8 atoms, 864 k-points, 4 steps) on 16 vCPUs.", "r²SCAN single point (8 atoms, 400 k-points, spin-polarised, light settings): 2.1 min on 4 vCPUs (Intel Xeon 6975P-C).", "r²SCAN single point with band energies, 3 runs (8 atoms, 972 k-points, spin-polarised): from 23 s (bands at 15 k-points) to 39 s (bands at 210 k-points) on 4 vCPUs (Intel Xeon), summing to 90 s.", "Together these used 62 vCPU-minutes."]}}